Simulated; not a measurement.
{"formula": "Ca3VN3", "space_group": "Cmcm", "property": "infrared spectrum", "method": {"name": "r²SCAN, from the harmonic vibrations at Γ and the Born charges", "program": "dft", "known_error": "In our tests of r²SCAN on 200 measured infrared and Raman lines of 41 crystals, half of the frequencies were within 1.6% and nine in ten within 7%, soft ones worst, but no intensity was compared with a measurement."}, "notes": ["By symmetry, the optical modes are 7Ag + 7B1g + 2B2g + 5B3g, seen in Raman spectra alone; 4B1u + 6B2u + 6B3u, seen in infrared spectra alone; and 2Au, seen in neither.", "The lines are at their harmonic, transverse frequencies. Stability away from Γ wasn't calculated. Only some are described one by one, mostly the strongest. Intensities are areas, averaged over directions and for a mole of the formula as it's written. A relative one has the largest as 100, and is null where symmetry forbids the line. Brackets give the direction of the field that is absorbed. Only the main shares of the kinetic energy are given. A line with no motion named may still stretch bonds."], "caution": "Some of these results are doubtful; see the notes after them.", "structure": {"cell": {"a": 8.489, "b": 10.33, "c": 5.053}, "sites": [["Ca", "4c", 0, 0.1082, 0.25], ["Ca", "8g", 0.2139, 0.3848, 0.25], ["V", "4c", 0, 0.6973, 0.25], ["N", "4c", 0, 0.8728, 0.25], ["N", "8g", 0.1928, 0.6241, 0.25]], "relaxed_in": "r²SCAN", "starting_structure": "a measured one from the Crystallography Open Database"}, "values": {"infrared_active_lines": 16, "strongest_line_cm-1": 714, "its_intensity_km_per_mol": 1482, "total_intensity_km_per_mol": 6341, "highest_polar_longitudinal_frequency_cm-1": 827, "lines": [{"frequency_cm-1": 62, "symmetry": "B1g", "relative_intensity": null, "raman_active": true, "kinetic_energy": "Ca 82%"}, {"frequency_cm-1": 138, "symmetry": "B3u (∥ a)", "relative_intensity": 12, "raman_active": false, "kinetic_energy": "Ca 85%"}, {"frequency_cm-1": 214, "symmetry": "B3u (∥ a)", "relative_intensity": 36, "raman_active": false, "kinetic_energy": "Ca 63%, N 29%"}, {"frequency_cm-1": 221, "symmetry": "B2u (∥ b)", "relative_intensity": 44, "raman_active": false, "kinetic_energy": "Ca 50%, V 27%, N 23%"}, {"frequency_cm-1": 243, "symmetry": "B1u (∥ c)", "relative_intensity": 72, "raman_active": false, "kinetic_energy": "V 60%, Ca 36%"}, {"frequency_cm-1": 257, "symmetry": "B1u (∥ c)", "relative_intensity": 13, "raman_active": false, "kinetic_energy": "N 80%", "motion": "bends VN₃ groups"}, {"frequency_cm-1": 479, "symmetry": "B3u (∥ a)", "relative_intensity": 24, "raman_active": false, "kinetic_energy": "N 90%", "motion": "bends VN₃ groups"}, {"frequency_cm-1": 714, "symmetry": "B2u (∥ b)", "relative_intensity": 100, "raman_active": false, "kinetic_energy": "N 68%, V 32%", "motion": "stretches V–N antisymmetrically"}, {"frequency_cm-1": 740, "symmetry": "B3u (∥ a)", "relative_intensity": 100, "raman_active": false, "kinetic_energy": "N 67%, V 32%", "motion": "stretches V–N antisymmetrically"}, {"frequency_cm-1": 776, "symmetry": "Ag", "relative_intensity": null, "raman_active": true, "kinetic_energy": "N 99%", "motion": "stretches V–N symmetrically"}], "all_absorbing_lines_cm-1": [138, 193, 202, 214, 221, 243, 257, 272, 287, 288, 311, 340, 479, 714, 740, 776], "their_relative_intensities": [12, 0, 2, 36, 44, 72, 13, 1, 4, 11, 9, 0, 24, 100, 100, 0]}, "ground_state": {"method": "r²SCAN", "program": "dft", "energy_above_hull_meV_per_atom": 0, "magnetic_order": "none"}, "notes_on_the_results": {"notes": ["The second strongest line, at 740 cm⁻¹, is 100% as strong as the strongest, so a small error could make them change places.", "The Born charges, as means over directions and each element's atoms, are 2.42 for Ca, −0.11 for V and −2.39 for N.", "The remaining notes are on the crystal's structure and ground state.", "At its size, the gap in r²SCAN is typically 20 to 40% too narrow, by our tests, and can be under half the real one."]}, "run_times": {"this_property": ["r²SCAN DFPT Γ-point phonons, permittivity and Born charges with their ground state (14 atoms, 90 k-points, 768-point k-mesh for the field's response in a reduced basis): 5.9 min on 16 vCPUs (AMD EPYC)."]}}